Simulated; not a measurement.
{"formula": "ZrNiRuZn", "space_group": "Pmmm", "property": "electric field gradients and quadrupole couplings", "method": {"name": "r²SCAN", "program": "our DFT code", "known_error": "In our tests on 74 crystals, 83 quadrupole couplings of various elements lay typically 10% from the measured ones, and within 25% four times in five, though small ones can be far off."}, "notes": ["The gradients are for atoms at rest. Vzz is the tensor's principal value of largest size. A coupling is the size of eQVzz/h, for the isotope's tabulated quadrupole moment Q (Stone, IAEA, INDC(NDS)-0833, 2021).", "The gradient at Ni is less sure than the known error says. In our repeats of gradients over 0.3 × 10²¹ V/m² that passed our other checks, our DFT code's and VASP's sizes differed by over a quarter at 17 of 48 sites of Ni and 12 of 44 of Ir, against 4% of all others."], "caution": "Some of these results are doubtful; see the notes after them.", "values": {"sites": {"Zr": {"Vzz_1e21_V_per_m2": -2.34, "asymmetry": 0.68, "isotope": "91Zr", "quadrupole_coupling_size_MHz": 9.95, "highest_NQR_line_MHz": 2.78}, "Ni": {"Vzz_1e21_V_per_m2": 3.0, "asymmetry": 0.8, "isotope": "61Ni", "quadrupole_coupling_size_MHz": 11.7, "highest_NQR_line_MHz": 6.46}, "Ru": {"Vzz_1e21_V_per_m2": -9.71, "asymmetry": 0.38, "isotope": "101Ru", "quadrupole_coupling_size_MHz": 108, "highest_NQR_line_MHz": 31.5}, "Zn": {"Vzz_1e21_V_per_m2": -2.72, "asymmetry": 0.56, "Vzz_axis": "along c", "isotope": "67Zn", "quadrupole_coupling_size_MHz": 8.02, "highest_NQR_line_MHz": 2.28}}}, "structure": {"cell": {"a": 3.419, "b": 4.063, "c": 4.17}, "sites": [["Zr", "1a", 0, 0, 0], ["Ni", "1d", 0.5, 0, 0.5], ["Ru", "1f", 0.5, 0.5, 0], ["Zn", "1g", 0, 0.5, 0.5]], "relaxed_in": "r²SCAN", "starting_structure": "a calculated one from the Alexandria database"}, "ground_state": {"method": "r²SCAN", "program": "our DFT code", "energy_above_hull_meV_per_atom": 66, "magnetic_order": "none"}, "notes_on_the_results": {"notes": ["At Zr, Ni and Ru, a coarser mesh of k-points may change the gradient by up to a quarter, or by 0.04 × 10²¹ V/m² where it is small."]}, "run_times": {"this_property": ["Our DFT code, r²SCAN single point with electric field gradients, 2 runs (4 atoms): 13 s (6,664 k-points) and 31 s (16,606 k-points) on 16 vCPUs (AMD EPYC)."]}}